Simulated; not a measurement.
{"formula": "La3Zn3Ge2SbO14", "space_group": "P321", "property": "Seebeck coefficient against doping and temperature", "of": {"carriers": "holes"}, "method": {"name": "Boltzmann equation at a constant relaxation time, on HSE06's bands with spin–orbit coupling, as our own script fitted them to its levels and r²SCAN's", "program": "The DFT code and BoltzTraP2 26.3.1", "known_error": "In our only tests with gaps over 1 eV in r²SCAN, on three oxides and TiCoSb, whose gaps reach 2.2 eV, it fell short of all 14 measured coefficients, typically by a third."}, "notes": ["BoltzTraP2 interpolated the bands from 214 k-points that symmetry leaves distinct, and misses further points near the edges by about 2 meV.", "Each mass is that of one parabolic band with as many holes and the same conductivity or Seebeck coefficient.", "The values without an axis are for grains of all orientations side by side.", "While one sign of carrier conducts, the coefficient depends on how the relaxation time changes with energy, and not on its length. The second set of values has scattering in proportion to the density of states, which in doped crystals missed measurements by more, nearly always falling short, and sometimes had the wrong sign.", "Doping only moves the Fermi level in the static crystal's bands, which is crude at 10²¹ per cm³. Phonon drag and polarons are left out, and whether the crystal can be so doped or so heated isn't calculated.", "The remaining notes are on the crystal's structure and ground state.", "The gap in r²SCAN is typically 20 to 30% too narrow, by our tests."], "caution": "Some of these results are doubtful; see the notes after them.", "values": {"net_doping_per_cm3": [1e+18, 1e+19, 1e+20, 1e+21], "seebeck_coefficient_microvolt_per_K": {"300 K": [776, 578, 380, 183], "600 K": [820, 622, 423, 223], "900 K": [845, 646, 448, 248]}, "seebeck_coefficient_with_scattering_by_density_of_states_microvolt_per_K": {"300 K": [751, 553, 357, 177], "600 K": [838, 640, 442, 246], "900 K": [861, 662, 464, 265]}, "seebeck_coefficient_by_axis_microvolt_per_K": {"a": {"300 K": [769, 570, 372, 176], "600 K": [809, 611, 412, 211], "900 K": [834, 636, 438, 238]}, "c": {"300 K": [781, 583, 384, 188], "600 K": [827, 628, 430, 230], "900 K": [850, 652, 453, 254]}}, "conductivity_over_relaxation_time_1e18_per_ohm_m_s": {"300 K": [0.0044, 0.043, 0.43, 4.0], "600 K": [0.0032, 0.032, 0.32, 3.1], "900 K": [0.0027, 0.027, 0.27, 2.6]}, "conductivity_over_relaxation_time_by_axis_1e18_per_ohm_m_s": {"a": {"300 K": [0.0026, 0.026, 0.26, 2.3], "600 K": [0.0018, 0.018, 0.18, 1.7], "900 K": [0.0014, 0.014, 0.14, 1.3]}, "c": {"300 K": [0.0079, 0.079, 0.78, 7.4], "600 K": [0.0062, 0.062, 0.61, 5.9], "900 K": [0.0052, 0.052, 0.52, 5.0]}}, "fermi_level_below_the_valence_band_top_eV": {"300 K": [-0.18, -0.12, -0.06, 0.01], "600 K": [-0.4, -0.29, -0.17, -0.04], "900 K": [-0.64, -0.46, -0.28, -0.1]}, "conductivity_mass_in_electron_masses": {"300 K": [6.5, 6.5, 6.5, 7.0], "600 K": [8.7, 8.7, 8.7, 9.2], "900 K": [11, 11, 11, 11]}, "seebeck_mass_in_electron_masses": {"300 K": [8.9, 8.9, 8.9, 8.3], "600 K": [6.3, 6.3, 6.2, 5.9], "900 K": [5.1, 5.1, 5.0, 4.8]}, "highest_power_factor_over_relaxation_time_1e10_W_per_m_K2_s": {"300 K": 13, "600 K": 15, "900 K": 16}, "doping_at_that_power_factor_per_cm3": {"300 K": 1e+21, "600 K": 1e+21, "900 K": 1e+21}, "seebeck_coefficient_at_that_power_factor_microvolt_per_K": {"300 K": 183, "600 K": 223, "900 K": 248}, "gap_of_these_bands_eV": 4.77}, "structure": {"cell": {"a": 8.328, "c": 5.238}, "sites": [["La", "3e", 0.4213, 0, 0], ["Zn", "3f", 0.7633, 0, 0.5], ["Ge", "2d", "1/3", "2/3", 0.5502], ["Sb", "1a", 0, 0, 0], ["O", "2d", "1/3", "2/3", 0.2169], ["O", "6g", 0.0837, 0.2238, 0.2192], ["O", "6g", 0.1516, 0.6811, 0.6994]], "relaxed_in": "r²SCAN", "starting_structure": "a measured one from the Crystallography Open Database"}, "ground_state": {"method": "r²SCAN", "program": "dft", "energy_above_hull_meV_per_atom": 3, "magnetic_order": "none"}, "notes_on_the_results": {"notes": ["The holes are so heavy that they may hop rather than move in bands, which the calculation assumes.", "The bands are r²SCAN's, corrected by a fit to HSE06's own levels at 36 k-points. Near the edges the fit misses a point that is left out of it by about 6 meV, on average.", "The bands have a gap of 4.77 eV, against a gap of 3.55 eV in r²SCAN with spin–orbit coupling. HSE06 places f bands only roughly, so these results would be unreliable if the narrow f bands of La lay near a band edge, which this calculation doesn't tell.", "Within 0.3 eV of their top, the valence bands have maxima at L (one valley), at a point near k = (0.25, 0.03, 0.08) (one valley, in one spin–orbit branch, 0.02 eV lower), at a point near k = (0.27, 0, 0.08) (one valley, in one spin–orbit branch, 0.02 eV lower), at a point near k = (0, 0.23, 0.18) (2 valleys, 0.22 eV lower) and further off at other points. Here k is in the reciprocal axes of the conventional cell. Valleys with a barrier of under 15 meV between them count as one. Where the coupling parts the spins, a valley that is named for a point may lie beside it.", "The highest power factor is sought among the dopings of 10¹⁷ to 10²¹ per cm³ that give the coefficient the carriers' own sign, and leave the Fermi level within 0.5 eV of the gap. At 300, 600 and 900 K it is still rising at one of those limits.", "The remaining notes are on the crystal's structure and ground state.", "The crystal's relaxation began in space group C2 with 23 atoms in the primitive cell, and ended within 0.03 Å of the higher symmetry of space group P321."]}, "run_times": {"this_property": ["r²SCAN+SOC single point with band energies, 8 runs (23 atoms, 32 k-points): from 28 s (bands at 13 k-points) to 79 s (bands at 48 k-points) on 16 vCPUs (AMD EPYC), summing to 6.8 min.", "Gaussian-process model of a hybrid's correction to the bands, 3 runs: 2 s each on 4 vCPUs (AMD EPYC), summing to 6 s.", "HSE06+SOC single point with band energies, 3 runs (23 atoms, 12 k-points, light settings): from 4.5 min (bands at 9 k-points) to 5.1 min (bands at 12 k-points) on 32 vCPUs (AMD EPYC), summing to 14 min.", "BoltzTraP2, band interpolation and Boltzmann transport (23 atoms, 30 bands, 214 irreducible k-points): 9 s on 4 vCPUs (AMD EPYC).", "BoltzTraP2, band interpolation and search for valleys (23 atoms, 30 bands, 214 irreducible k-points): 3 s on 4 vCPUs (AMD EPYC).", "Together these used 9.5 vCPU-hours."]}}